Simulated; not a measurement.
{"formula": "Sc2Hf2N3", "space_group": "C2/m", "property": "optical response and colour of a metal", "method": {"name": "r²SCAN", "program": "dft", "known_error": "In our tests on 21 metals, its reflectance near 633 nm missed the measured one by 4 percentage points in the median, but by 19 to 28 in copper, TiN and AuAl₂, and in an earlier test by 38 in VN."}, "notes": ["The spectrum is that of independent particles, without local fields or spin–orbit coupling. The free electrons' damping isn't calculated, but taken as 0.1 eV. The transitions between bands are smeared by 0.1 eV, and their lifetimes, which would smooth peaks and dips, are left out.", "A reflectance is a flat surface's at normal incidence, and the colour is that of its mirror reflection in daylight. They and ε are means over polarisations. The film is free-standing and has that mean ε, and the sunlight is AM1.5G. The sphere is far smaller than the wavelength, and a value for a range is a mean over photon energy.", "The lowest plasmon is taken as the first energy at which ε₁ rises through zero with an ε₂ under 2, or under 5 if that zero is sharp. The strongest peak of energy loss can lie far higher. Over 8 eV ε₁ often grazes zero, so the plasmon can be many eV wide, and another zero could have counted. Its energy hasn't been tested against measurement."], "structure": {"cell": {"a": 10.658, "b": 3.199, "c": 5.526, "beta": 100.64}, "sites": [["Sc", "4i", 0.1354, 0, 0.3691], ["Hf", "4i", 0.3754, 0, 0.1148], ["N", "2a", 0, 0, 0], ["N", "4i", 0.2479, 0, 0.7549]], "relaxed_in": "r²SCAN", "starting_structure": "a calculated one from the Alexandria database"}, "values": {"unscreened_plasma_energy_of_free_electrons_eV": 3.34, "least_unscreened_plasma_energy_over_polarisations_eV": 2.63, "polarisation_of_plasmon_and_onset": "in the direction in which the crystal conducts best", "lowest_plasmon_eV": 15.84, "interband_onset_eV": null, "reflectance_percent": {"450 nm": 50, "550 nm": 55, "633 nm": 51, "650 nm": 51}, "permittivity_at_633_nm": {"ε1": 1.7, "ε2": 18}, "interband_ε2": {"0.5 eV": 54, "0.75 eV": 33, "1 eV": 26, "1.25 eV": 21, "1.5 eV": 16, "2 eV": 18, "3 eV": 8.3, "5 eV": 4.4}, "colour_CIELAB": {"L*": 78, "a*": -3, "b*": 4, "C*": 5}, "sunlight_absorbed_by_an_opaque_piece_percent": 45, "daylight_through_a_10_nm_film_percent": 27, "width_of_hyperbolic_range_eV": 0.0, "absorption_of_a_small_sphere_in_water_um2_per_um3": {"400 to 700 nm": 24, "700 to 1350 nm": 6.8}, "mean_interband_ε2_from_800_to_2500_nm": 28}, "ground_state": {"method": "r²SCAN", "program": "dft", "energy_above_hull_meV_per_atom": 71, "magnetic_order": "none"}, "notes_on_the_results": {"notes": ["The DFT code found the electrons' ground state again for the spectrum, with its own PAW datasets, at the structure that an earlier build had relaxed. The spectrum's ε₁ includes, at each photon energy, the part from the empty bands above those that are summed, and from the atoms' cores where their datasets allow that.", "The free electrons' plasma energy is 3.34 eV (3.7 along b, 3.5 along a and 2.6 perpendicular to the ab plane). The plasmon is given for light polarised in the direction in which the crystal conducts best. That polarisation's ε₁ first rises through zero at 3.55 eV, but with an ε₂ of 3.2 that is too damped to count as a plasmon. With such a loss a zero counts only if its width is under a fifth of its energy, and this one's width is 0.98 eV. The lowest zero that is sharp, or has little loss, is the plasmon at 15.84 eV.", "For light polarised in the direction in which the crystal conducts best, the ε₂ of the transitions between bands is already over 1 at 0.3 eV, the lowest energy that is looked at, so no onset is given. A clear window, in which it stays under 1 just above the plasmon, is looked for only where the plasmon lies under 5 eV.", "At 633 nm, by axis, ε is −3.5 + 11i along b, 1.4 + 17i at 17° from a and 7.3 + 25i at 28° from c. Depending on the polarisation, the reflectance runs from 49 to 53%, a contrast of 4 points.", "Between 0.5 and 5 eV, a small sphere of it in water absorbs with its most prominent peak at 3.48 eV, where its cross-section for each volume is 61 μm² per μm³ and ε is −1.0 + 4.1i for the polarisation that absorbs most. The sphere's plasmon needs ε₁ near −3.5 and a small ε₂.", "From 0.50 eV to 2.15 eV, ε₁ is negative for one polarisation and positive for another, and that is the widest of several such stretches. But to count as hyperbolic it has to be larger in size than ε₂ in both, and no such range is 0.05 eV wide. Within that stretch it comes nearest at 1.63 eV, where ε is −7.4 + 15i along b and 8.8 + 17i at 25° from c."]}, "run_times": {"this_property": ["r²SCAN single point with independent-particle optics (7 atoms, 640 k-points, 50 empty bands, k·p interpolation between the k-points): 93 s on 16 vCPUs (Intel Xeon)."]}}